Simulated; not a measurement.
{"subject": "Diffusion of one Co adatom on Ru(0001) with Co in a quarter of its top layer", "series": ["Adatoms on Ru(0001) with Co in a quarter of its top layer, in which the adatom changes", "Co adatoms on Ru(0001), with a solute in a quarter of its top layer, in which the solute changes"], "substrate": "The cell has Co₄Ru₆₀ and one adatom, in 10.76 × 10.76 Å at 60°, and is 21.9 Å high. It was cut from the hcp crystal (a = 2.691 Å in PBEsol, and r²SCAN+rVV10's c/a of 1.577), with close-packed rows along x, and its lowest 32 atoms are held. The added element's arrangement is a chosen model, p(2×2), and wasn't compared with others, such as mixed, clustered or misfitted ones. In PBEsol the slab's moments of over 0.3 μB are all parallel. The clean slab was relaxed in each semilocal method, also from one random shake, which found nothing lower by over 0.02 eV. No other reconstruction was tried, whatever the real face does.", "method": {"PBEsol": "Plane-wave PAW in the DFT code, with a cutoff of 420 eV (the middle of a smooth one), 3 × 3 k-points centred on Γ, Gaussian smearing of 0.15 eV extrapolated to zero, and a dipole correction. Spin is collinear, with a free moment. Each site and saddle is converged to 0.03 eV/Å on DFT's own forces, and each saddle's DFT curvature along its path is negative or nearly zero, unless a doubt says otherwise. Forces had an SCF tolerance of 1e-6 eV an atom, which is looser than the default. Each energy had the default, and the program's search for lower electronic states. In a magnetic slab that search keeps the order of the slab's moments.", "r²SCAN+rVV10": "Converged in the same way at its own lattice constant (+0.2%), with a cutoff of 510 eV. Its points began at PBEsol's, and it had no search of its own for other sites or paths.", "RPBE": "Converged in the same way at its own lattice constant (+1.6%), with a cutoff of 420 eV. Its points began at PBEsol's, and it had no search of its own for other sites or paths.", "search": "The learned potential PET-OMat-S v1.0.0, corrected to this case's 20 PBEsol points, proposed the structures. From 9 unlike places it found 4 sites and traced 6 paths between sites, and 6 exchanges with one surface atom, of which DFT followed the lowest if it came within about 0.6 eV of the hops. Every energy here is DFT's, but which sites a saddle joins, and the stability of each point in other directions, rest on that corrected potential. An exchange that DFT didn't follow can still end far below the adatom's lowest site.", "left_out": "The energies have no zero-point or thermal part, and no spin–orbit coupling. The cell is neutral, and the surface has no defects but those named."}, "known_errors": ["No measurement on a strained, capped, alloyed or partly covered metal was compared. Against 87 measured barriers on flat faces, mostly of metals, r²SCAN+rVV10's median error is 26% (0.08 eV), more often too high than too low, which misses our mark of 20%. Between cases that share an adatom or a substrate and differ by over 0.1 eV, it has the right order in 169 of 186 pairs, with a mean error of 47% of the mean difference. The measurements have errors too, and those of different laboratories sometimes differ severalfold. On the 67 that all three have, the median errors are 25% in r²SCAN+rVV10, 26% in PBEsol and 19% in RPBE.", "Against 26 measured adsorption energies of metal atoms, nearly all on metals, r²SCAN+rVV10's median error is 26% (0.53 eV; always guessing the measured median gives 15%), and it binds too strongly in 21. That misses our mark of 10%.", "A harder search from other starts, begun on another potential, was made for 24 random cases of this sort. It changed none of 31 barriers by over 0.03 eV, and 2 more had a value in only one of the searches. Rearranged structures are only met by chance, and it met one over 0.1 eV below the usual search's lowest in 1 of those cases. In one its lowest site was 1.6 eV (20%) higher.", "In 15 random cases on flat metals, two more layers with a finer k-mesh and more vacuum changed barriers by a mean of 0.01 eV (2% of their mean size) and at most 0.03 eV, and adsorption energies by a mean of 0.04 eV (1% or less of their mean size) and at most 0.14 eV. In 1 case the larger cell gave no barrier. In one more the two cells' lowest sites were unlike structures, 2.8 eV apart.", "In 11 random cases on flat metals, a wider cell changed barriers by a mean of 0.01 eV (3% of their mean size) and at most 0.07 eV, and adsorption energies by a mean of 0.04 eV (1% of their mean size) and at most 0.11 eV. In one more the two cells' lowest sites were unlike structures, 1.1 eV apart."], "meanings": "An adsorption energy is from the clean slab and the free atom, and is negative where the atom binds. A barrier for hopping is the highest saddle on the lowest route that was found from the adatom's lowest site to a copy of it, less that site's energy. A structure counts as rearranged, and not as a site, if an atom of the slab has left its place, or if the adatom lies over 2 Å below where it would touch the slab from above (by covalent radii).", "doubts": ["Some of these results are doubtful; see the notes after them."], "energies_eV": {"barrier for hopping, in the easiest direction": {"PBEsol": 0.411, "r²SCAN+rVV10": 0.29, "RPBE": 0.317}, "adsorption energy": {"PBEsol": -4.845, "r²SCAN+rVV10": -4.046, "RPBE": -3.574}}, "agreement_between_methods": ["The barrier for hopping spans 0.121 eV among these 3 methods, or 36% of their mean size.", "The adsorption energy spans 1.271 eV among these 3 methods, or 31% of their mean size.", "They agree on the sign of each energy that more than one of them gives."], "rates_per_second": {"about": "At 25, 100, 250 and 400 °C, for crossing one copy of that saddle from the site that its barrier counts from, by transition-state theory with no tunnelling or recrossing. Every method takes PBEsol's prefactors, which treat the adatom alone, on a held slab, as a quantum harmonic oscillator. The prefactors haven't been checked against measurements, and an error of 0.1 eV in a barrier changes a rate 49-fold at 25 °C and 5.6-fold at 400 °C.", "hopping, in the easiest direction": {"prefactor": "3.1e12, 3.1e12, 3.1e12, 3.1e12 (from vibrations of 3.8, 4.0 and 6.4 THz at the site, and 4.8 and 6.7 THz across the saddle)", "PBEsol": "3.5e5, 8.8e6, 3.4e8, 2.6e9", "r²SCAN+rVV10": "3.9e7, 3.8e8, 5.0e9, 2.1e10", "RPBE": "1.4e7, 1.6e8, 2.8e9, 1.3e10", "fastest_over_slowest": "1.1e2, 43, 15, 8.1"}}, "routes_in_PBEsol": {"barrier for hopping, in the easiest direction": "Routes of this height span the whole plane. On the corrected potential one of them has 4 moves, of 1.4, 1.7, 1.7 and 1.4 Å, and advances by (2.7, 4.7) Å."}, "sites_and_saddles_in_PBEsol": {"lowest site": {"place": "an hcp hollow (above an atom of the second layer)", "nearest_neighbours_A": "1 Co at 2.21, 2 Ru at 2.32", "height_over_the_clean_slab's_outermost_atom_A": 1.55, "most_displaced_atom_of_the_slab": "Co, by 0.16 Å", "adatom's_Bader_charge_e": 0.1, "adatom's_Hirshfeld_moment_muB_along_the_top_layer's": 1.9, "change_in_the_work_function_eV": -0.25, "atoms_around_the_adatom_A": "Co 0.00 0.00 0.00; Co 1.34 -0.78 -1.58; Ru -1.60 -0.75 -1.51; Ru -0.15 1.76 -1.51; Ru -0.11 -3.03 -1.54; Ru 2.57 1.61 -1.54; Ru -0.13 0.07 -3.57; Ru -2.82 1.63 -1.54"}, "saddle of the hop": {"energy_over_the_lowest_site_eV": 0.411, "place": "a bridge", "nearest_neighbours_A": "2 Ru at 2.26", "height_over_the_clean_slab's_outermost_atom_A": 1.71, "most_displaced_atom_of_the_slab": "Ru, by 0.13 Å", "adatom's_Bader_charge_e": 0.11, "adatom's_Hirshfeld_moment_muB_along_the_top_layer's": 1.85, "change_in_the_work_function_eV": -0.33, "adatom's_rough_share_of_the_motion_along_the_path": 0.97, "atoms_around_the_adatom_A": "Co 0.00 0.00 0.00; Ru 1.49 0.14 -1.69; Ru -1.49 0.14 -1.69; Co 0.00 -2.15 -1.69; Ru 0.00 2.49 -1.67; Ru 2.70 -2.17 -1.71; Ru -2.70 -2.17 -1.71; Ru 0.00 0.93 -3.76; Co 2.70 2.50 -1.77; Co -2.70 2.50 -1.77"}, "other site 1": {"energy_over_the_lowest_site_eV": 0.015, "place": "an hcp hollow (above an atom of the second layer)", "nearest_neighbours_A": "3 Ru at 2.32", "height_over_the_clean_slab's_outermost_atom_A": 1.64, "most_displaced_atom_of_the_slab": "Ru, by 0.11 Å", "adatom's_Bader_charge_e": 0.09, "adatom's_Hirshfeld_moment_muB_along_the_top_layer's": -1.63, "change_in_the_work_function_eV": -0.27, "atoms_around_the_adatom_A": "Co 0.00 0.00 0.00; Ru 0.00 1.68 -1.60; Ru 1.45 -0.84 -1.60; Ru -1.45 -0.84 -1.60; Co 2.70 1.56 -1.68; Co -2.70 1.56 -1.68; Co 0.00 -3.11 -1.68; Ru 0.00 0.00 -3.68"}, "other site 2": {"energy_over_the_lowest_site_eV": 0.338, "place": "an fcc hollow (above no atom of the second layer)", "nearest_neighbours_A": "3 Ru at 2.34", "height_over_the_clean_slab's_outermost_atom_A": 1.71, "most_displaced_atom_of_the_slab": "Ru, by 0.13 Å", "adatom's_Bader_charge_e": 0.11, "adatom's_Hirshfeld_moment_muB_along_the_top_layer's": -1.89, "change_in_the_work_function_eV": -0.29, "atoms_around_the_adatom_A": "Co 0.00 0.00 0.00; Ru 1.43 0.83 -1.66; Ru -1.43 0.83 -1.66; Ru 0.00 -1.66 -1.66; Co 0.00 3.11 -1.75; Co -2.69 -1.55 -1.75; Co 2.69 -1.55 -1.75; Ru 1.35 -0.78 -3.74; Ru 0.00 1.56 -3.74; Ru -1.35 -0.78 -3.74"}}, "clean_surface": {"work_function_eV": {"PBEsol": 5.07, "r²SCAN+rVV10": 4.99, "RPBE": 4.72}, "top_layer's_d_band_centre_from_the_Fermi_level_eV": {"PBEsol": {"Co": -1.23, "Ru": -1.48}}, "largest_Hirshfeld_moment_of_an_atom_muB": {"PBEsol": 1.03, "r²SCAN+rVV10": 1.84, "RPBE": 1.43}}, "free_atom": {"moment_muB": {"PBEsol": 3.0, "r²SCAN+rVV10": 3.0, "RPBE": 3.0}}, "notes_on_the_results": {"doubts": ["For the other site 2, the program warned in PBEsol that it couldn't confirm the electronic state as the lowest."]}, "run_times": ["r²SCAN+rVV10 relaxation of a bulk metal in the DFT code (2 atoms): 12 s on 8 vCPUs (AMD EPYC).", "r²SCAN+rVV10 relaxation of a clean slab (64 atoms): 641 s on 16 vCPUs (AMD EPYC).", "PBEsol relaxation of a bulk metal in the DFT code (2 atoms): 8 s on 8 vCPUs (AMD EPYC).", "PBEsol relaxation of a clean slab, 2 runs (64 atoms): 39 to 568 s each on 16 vCPUs (AMD EPYC).", "search for sites and paths on the learned potential PET-OMat-S v1.0.0 (65 atoms): 149 s on 8 vCPUs (AMD EPYC).", "PBEsol single points that steer the search in the DFT code, 4 runs (65 atoms): 176 to 493 s each on 16 vCPUs (Intel Xeon, Intel Xeon 6975P-C, Intel Xeon Platinum 8488C).", "search for sites and paths on the learned potential PET-OMat-S v1.0.0, corrected to the DFT points so far, 3 runs (65 atoms): 95 to 230 s each on 8 vCPUs (AMD EPYC).", "PBEsol points that settle a minimum, and its search for lower states, in the DFT code, 3 runs (65 atoms): 1,892 to 3,995 s each on 16 vCPUs (Intel Xeon).", "PBEsol points that settle a saddle, and its search for lower states, in the DFT code, 2 runs (65 atoms): 1,423 to 2,786 s each on 16 vCPUs (AMD EPYC, Intel Xeon 6975P-C).", "PBEsol single point of a clean slab, with the search for lower states, in the DFT code (64 atoms): 400 s on 16 vCPUs (AMD EPYC).", "PBEsol states of a free atom in the DFT code (1 atoms): 26 s on 8 vCPUs (AMD EPYC).", "PBEsol single points for the adatom's vibrations in the DFT code, 2 runs (65 atoms): 251 to 262 s each on 16 vCPUs (AMD EPYC, Intel Xeon).", "r²SCAN+rVV10 single point of a clean slab, with the search for lower states, in the DFT code (64 atoms): 580 s on 16 vCPUs (AMD EPYC).", "r²SCAN+rVV10 states of a free atom in the DFT code (1 atoms): 152 s on 8 vCPUs (AMD EPYC).", "r²SCAN+rVV10 points that settle a minimum, and its search for lower states, in the DFT code, 2 runs (65 atoms): 1,616 to 2,437 s each on 16 vCPUs (Intel Xeon, Intel Xeon 6975P-C).", "r²SCAN+rVV10 points that settle a saddle, and its search for lower states, in the DFT code (65 atoms): 2,938 s on 16 vCPUs (Intel Xeon 6975P-C).", "RPBE relaxation of a bulk metal in the DFT code (2 atoms): 8 s on 8 vCPUs (AMD EPYC).", "RPBE relaxation of a clean slab, 2 runs (64 atoms): 37 to 558 s each on 16 vCPUs (AMD EPYC).", "RPBE single point of a clean slab, with the search for lower states, in the DFT code (64 atoms): 478 s on 16 vCPUs (AMD EPYC).", "RPBE states of a free atom in the DFT code (1 atoms): 30 s on 8 vCPUs (AMD EPYC).", "RPBE points that settle a minimum, and its search for lower states, in the DFT code, 2 runs (65 atoms): 1,793 to 2,219 s each on 16 vCPUs (Intel Xeon, Intel Xeon 6975P-C).", "RPBE points that settle a saddle, and its search for lower states, in the DFT code (65 atoms): 1,425 s on 16 vCPUs (AMD EPYC)."]}